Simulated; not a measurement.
{"formula": "Tb3Fe5O12", "space_group": "Ia-3d", "property": "relaxed structure and ground state", "method": {"name": "B3LYP", "program": "our DFT code", "in_general": "The crystal is relaxed with density functional theory in our DFT code, a plane-wave PAW code, using B3LYP, a hybrid functional that was fitted to molecules, with a fifth of exact exchange, with spin. DFT starts from a learned potential's guess (PET-MAD or PET-OMat) where that lies near the starting structure, and from the starting structure too where the guess goes far. A few collinear magnetic orders are tried wherever a moment survives, and the relaxation keeps the starting symmetry unless such an order lowers it. All this is at 0 K, for perfectly ordered crystals, without zero-point energy, spin–orbit coupling, a Hubbard U or long-range dispersion forces. Here r²SCAN relaxes each crystal first and searches its magnetic orders. B3LYP then relaxes it again on a coarser k-mesh, and its energy is corrected to the usual mesh by the change that r²SCAN shows between the two. In HSE06, where we tested it, that leaves an error of about 2 meV per atom in an insulator, and up to 20 in a metal. Where both functionals give a crystal no moments and a gap of over 0.15 eV, and r²SCAN shows that the coarser mesh displaces its structure, that is corrected in the same way.", "caveats": ["Holding 4f in the core can leave false steps in formation energy against La and Lu, which keep it in the valence. We haven't measured them in B3LYP. A frozen 4f shell overstates the lanthanides' contraction. In our r²SCAN tests against measured cells, insulators' volumes were typically 2% too large with Pr or Nd and 1 to 2% too small with Dy to Tm, against 0.5% too large with Y, La or Lu.", "Our PAW files hold the 4f electrons of Tb in the core, as those of a trivalent ion, so its 4f moments and levels are left out unless a method treats that shell by name."]}, "notes": ["Tb is calculated as trivalent, with its 4f electrons held in the core, so their moment and levels are left out. Its PAW file is pslibrary's, regenerated by Quantum ESPRESSO 7.5's atomic code with an added f projector that was set by agreement with VASP.", "Holding 4f in the core can leave false steps in formation energy against La and Lu, which keep it in the valence. We haven't measured them in B3LYP. A frozen 4f shell overstates the lanthanides' contraction. In our r²SCAN tests against measured cells, insulators' volumes were typically 2% too large with Pr or Nd and 1 to 2% too small with Dy to Tm, against 0.5% too large with Y, La or Lu."], "structure": {"cell": {"a": 12.505}, "sites": [["Tb", "24c", 0.125, 0, 0.25], ["Fe", "16a", 0, 0, 0], ["Fe", "24d", 0.375, 0, 0.25], ["O", "96h", 0.0273, 0.0554, 0.6507]], "relaxed_in": "B3LYP", "starting_structure": "a measured one from the Crystallography Open Database", "before_relaxation": {"space_group": "Ia-3d", "cell": {"a": 12.435}, "sites": [["Tb", "24c", 0.125, 0, 0.25], ["Fe", "16a", 0, 0, 0], ["Fe", "24d", 0.375, 0, 0.25], ["O", "96h", 0.0271, 0.0562, 0.6495]]}}, "values": {"volume_Å3_per_atom": 12.22, "density_g_per_cm3": 6.44, "formation_energy_eV_per_atom": -2.633, "band_gap_eV": 3.26, "least_direct_gap_eV": 3.46, "magnetic_order_without_4f_moments": "ferrimagnetic", "net_spin_moment_without_4f_moments_μB_per_formula_unit": 5.0, "largest_atomic_spin_moment_without_4f_moments_μB": 3.96}, "measured": ["Measured at an unlisted temperature: a = 12.435 Å (Izvestiya Akademii Nauk SSSR, Neorganicheskie Materialy 9, 809, 1973; COD 1525935). The relaxed volume is 1.7% larger. In the measured cell, the relaxed fractional coordinates put every atom within 0.02 Å of its measured place."], "notes_on_the_results": {"notes": ["Relaxed Tb₃Fe₅O₁₂: space group Ia-3d, 80 atoms in the primitive cell, 12.22 Å³ per atom, 6.44 g/cm³", "Neighbours: Tb has 8 O (4 at 2.38 and 4 at 2.48 Å). Fe1 has 6 O at 2.04 Å [FeO₆ octahedron, angles 84 to 96°]. Fe2 has 4 O at 1.87 Å [FeO₄ tetrahedron, angles 99 to 115°]. O has 2 Fe at 1.87 and 2.04 Å (127° apart) and 2 Tb at 2.38 and 2.48 Å. The shortest Tb–Fe distance is 3.13 Å, Fe–Fe 3.50 Å and Tb–Tb 3.83 Å.", "Formation energy: −2.633 eV per atom, from hcp Tb (space group P6_3/mmc, with weak ferromagnetic 5d moments in B3LYP), ferromagnetic bcc Fe (space group Im-3m) and O₂ molecules.", "Magnetism: undecided, since a doubled cell would be over our limit of 80 atoms, and so no order that alternates from cell to cell was tried. The results here are for the lowest order that was found without doubling the cell, which is ferrimagnetic, with a net moment of 5.00 μB per formula unit (μ₀M = 0.238 T). That doubt is from r²SCAN's search. Spins are opposed in all of the Fe1–Fe2 pairs at 3.50 Å and in none of the Fe2–Fe2 pairs at 3.83 Å. The moments within atomic spheres, whose radii are about 0.4 of each atom's shortest bond and so grow with it, are Fe1 −3.96, Fe2 3.69, O 0.08 μB. Tb's 4f moment is left out, since its 4f electrons are held in the core. r²SCAN searched the magnetic orders from 78 collinear starts, and its best with opposed spins was then relaxed in B3LYP, as were parallel spins. In B3LYP it lies 205 meV per Fe below them. In r²SCAN itself, the best order with opposed spins lies 280 meV per Fe below parallel spins.", "r²SCAN had relaxed the crystal to 11.85 Å³ per atom.", "Band gap (B3LYP): 3.26 eV, from the top of the valence bands at Γ in the majority spin to the bottom of the conduction bands at Γ in the other. The least direct gap within one spin is 3.46 eV, at Γ. On this structure r²SCAN's gap is 1.54 eV, and its least direct gap within one spin is 1.73 eV."]}, "run_times": {"this_calculation": ["The learned potential PET-OMat, first guess at the structure, which DFT may not use (80 atoms): 15 s on 4 vCPUs (AMD EPYC).", "Our DFT code, r²SCAN single point, 83 runs (80 atoms): from 9 s (3×3×3 k-mesh, light settings) to 3.8 min (3×3×3 k-mesh, spin-polarised, light settings) on 16 vCPUs, summing to 99 min.", "Our DFT code, r²SCAN single point, 2 runs (80 atoms, 2 k-points, spin-polarised): 35 to 47 s each on 4 vCPUs (AMD EPYC).", "Our DFT code, r²SCAN relaxation, 2 runs (80 atoms, 3×3×3 k-mesh, spin-polarised): 46 s (4 steps) and 48 s (5 steps) on 16 vCPUs.", "Our DFT code, B3LYP single point, 4 runs (80 atoms, spin-polarised): from 6.9 min (2 k-points) to 16 min (2×2×2 k-mesh) on 32 vCPUs, summing to 47 min.", "Our DFT code, PBEsol+U single point, 2 runs (80 atoms, 2×2×2 k-mesh, spin-polarised): 43 to 48 s each on 16 vCPUs (Intel Xeon).", "Our DFT code, B3LYP single point, with its SCF unconverged, 2 runs (80 atoms, 2 k-points, spin-polarised): 7.0 to 11 min each on 32 vCPUs (AMD EPYC).", "Our DFT code, B3LYP relaxation, 2 runs (80 atoms, 2 k-points, spin-polarised, 5 steps): 30 to 44 min each on 32 vCPUs (Intel Xeon).", "Our DFT code, r²SCAN single point with band energies, 3 runs (80 atoms, 4×4×4 k-mesh, spin-polarised): from 48 s to 93 s (both of those: bands at 8 k-points) on 16 vCPUs, summing to 3.2 min.", "Together these used 102 vCPU-hours."]}}